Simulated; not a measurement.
{"formula": "Sc2ZrCo2", "space_group": "C2/c", "property": "magnetocrystalline anisotropy and orbital moments", "method": {"name": "r²SCAN with spin–orbit coupling, in the projected form, by second variation, summed by tetrahedra, without the spins' canting", "program": "dft", "known_error": "On 20 ferromagnetic metals in our tests, given their measured structures and orders, it had the measured easy direction for 16 and the anisotropy constant within a factor of two for 10, but another order can reverse its sign. r²SCAN has no unique form for spins that can tilt. On 60 random magnets with small cells, in the DFT code but with smearing, older PAW data and coarser k-meshes, the spin–orbit part in its multicollinear form, which we trust less, differed from the projected form's by a median of 21%, and had the other sign for 6."}, "notes": ["The anisotropy is for 0 K, and includes the dipolar energy. We haven't tested the orbital moments against measurements.", "The remaining notes are on the crystal's structure and ground state.", "r²SCAN puts the magnetic metals Cr, Fe and Co too low in energy beside many of their compounds, so one that has been made can seem unstable, most of all where that element is among its competing phases."], "caution": "The crystal's structure or ground state is in some doubt; see the notes after the results.", "values": {"anisotropy_constant_MJ_per_m3": 0.08, "anisotropy_energy_meV_per_magnetic_atom": 0.022, "easy_axis": "[0.20 0 1]", "hard_axis": "[1 0 −0.03]", "direction_is_clear_of_the_k_point_error": true, "orbital_moments_μB": {"spins along [0.20 0 1]": {"Sc": -0.004, "Co": 0.029}, "spins along b": {"Sc": -0.001, "Co": 0.026}}}, "structure": {"cell": {"a": 9.501, "b": 5.261, "c": 7.332, "beta": 103.76}, "sites": [["Sc", "8f", 0.1498, 0.1439, 0.1493], ["Zr", "4e", 0, 0.6319, 0.25], ["Co", "8f", 0.1456, 0.3431, 0.4981]], "relaxed_in": "r²SCAN", "starting_structure": "a calculated one from the Alexandria database"}, "ground_state": {"method": "r²SCAN", "program": "dft", "energy_above_hull_meV_per_atom": 151, "magnetic_order": "antiferromagnetic", "kind_of_order_is_decided_in_this_method": false}, "notes_on_the_results": {"notes": ["In the calculated order, spins are parallel out to 3.23 Å, and opposed in all of the Co–Co pairs at 4.02 Å and in none at 4.55 Å. The real crystal's pattern can be another.", "Spin–orbit coupling is added to the collinear state by second variation. In r²SCAN the spin moments within atomic spheres are Sc ±0.06, Co ±0.61 μB.", "The easiest direction is [0.20 0 1]. Spins along b cost 0.0221 meV per magnetic atom more, and along [1 0 −0.03], the hardest, 0.0376. The barrier between the first two is K = 0.080 MJ/m³, to within about 0.007 from the k-points and how they are summed.", "In meV per magnetic atom, the energy along b less that along [0.20 0 1] is made of +0.0210 from spin–orbit coupling in second variation with smearing, +0.0019 from removing the smearing and −0.0008 from the dipolar fields between the atoms (without a sample's shape). Half the change in each element's spin–orbit energy is Sc +0.0009, Zr +0.0078, Co +0.0125. That splits what two elements cause together equally between them, and would add up to the first part if second order were exact.", "Orbital moments are means over a site's atoms, projected on orthogonalised (Löwdin) atomic orbitals, in second variation, and positive where parallel to the atom's spin.", "The dipolar part is summed over the spin density of the run without spin–orbit coupling. It leaves out each atom's field on itself, taking an atom to be all the points that lie nearest to it. With touching spheres as the atoms, it would be −0.0010 meV per magnetic atom, in place of −0.0008.", "In its projected form, r²SCAN sees the spin density only along the direction that is being tested, so a tilt of the spins away from that direction has no exchange field. Symmetry lets the spins cant when they lie along some of these directions. The projected form leaves out the energy of that canting, which can exceed the whole anisotropy, and reverse its sign.", "The finest k-mesh has 1,920 points. The directions' energies are summed on it by tetrahedra, which have no smearing but converge more slowly with the k-mesh. The density, the spin and orbital moments and the elements' shares have a Gaussian smearing of 0.1 eV. The PAW data and the cutoff, of 561 eV, are the defaults of the DFT code.", "The remaining notes are on the crystal's structure and ground state.", "The magnetic order is undecided, since the lowest states are too close to rank with confidence. DFT often gives a metal weak moments that the real one lacks, so this one's may not be real."]}, "run_times": {"this_property": ["r²SCAN single point (10 atoms, 240 k-points, spin-polarised): 3.8 min on 8 vCPUs (Intel Xeon).", "NumPy and SciPy, dipolar sum over the spin density: 10 s on 8 vCPUs (Intel Xeon).", "r²SCAN single point with force-theorem magnetic anisotropy, continued from the converged state (10 atoms, 240 k-points, 1,920-point k-mesh for the non-self-consistent bands, spin-polarised): 13 min on 8 vCPUs (Intel Xeon).", "Together these used 2.3 vCPU-hours."]}}